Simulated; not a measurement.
{"formula": "Li3NdTb2Se6", "space_group": "C2/m", "property": "band gap", "method": {"name": "HSE06, without phonons or spin–orbit coupling", "program": "our DFT code", "known_error": "In our tests on six semiconductors with 4f electrons in the core, HSE06's gap was narrower than the measured one, mostly an edge of absorption, by 0.35 eV on average and by up to 0.6."}, "notes": ["Real 4f levels can lie within the gap, and absorb light below it.", "Coordinates of k are in the reciprocal axes of the conventional cell.", "The remaining notes are on the crystal's structure and ground state.", "Nd and Tb are calculated as trivalent, with their 4f electrons held in the core, so those moments and levels are left out. Their PAW files are pslibrary's, regenerated with an added f projector that was set by agreement with VASP."], "structure": {"cell": {"a": 7.131, "b": 12.354, "c": 6.928, "beta": 110.03}, "sites": [["Li", "2a", 0, 0, 0], ["Li", "4g", 0, 0.3309, 0], ["Nd", "2d", 0, 0.5, 0.5], ["Tb", "4h", 0, 0.1665, 0.5], ["Se", "4i", 0.244, 0, 0.7549], ["Se", "8j", 0.2452, 0.1705, 0.2465]], "relaxed_in": "r²SCAN", "starting_structure": "a calculated one from the Alexandria database"}, "values": {"band_gap_eV": 2.24, "gap_type": "indirect", "valence_top_at": "Γ", "conduction_bottom_at": "zone-boundary point k = (0, 1, 0)", "least_direct_gap_eV": 2.81, "least_direct_gap_at": "zone-boundary point k = (0.5, 0.5, −0.5)"}, "ground_state": {"method": "r²SCAN", "program": "our DFT code", "energy_above_hull_meV_per_atom": 2, "band_gap_eV": 1.85, "magnetic_order_without_4f_moments": "none"}, "run_times": {"this_property": ["Our DFT code, HSE06 single point with band energies (12 atoms, 36 k-points, bands at 3 k-points): 2.8 min on 16 vCPUs (Intel Xeon)."]}}